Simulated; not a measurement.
{"property": "adsorption energy", "adsorbate": "ZnMe2", "adsorbate_name": "dimethylzinc", "adsorbate_formula": "C2H6Zn", "surface": "bare Cu(111)", "series": ["Adsorption of compounds of Zn on bare Cu(111), changing the ligands", "Adsorption of ZnMe2 on the close-packed faces of bare metals, changing the metal", "Adsorption of ZnMe2 on the metals, nitrides and oxides that meet in selective deposition, changing the surface"], "definition": "The energy of the slab with one adsorbate, less those of the relaxed clean slab and the free adsorbate, so that a negative one means binding. It has no zero-point, thermal or spin–orbit term.", "method": "Plane-wave PAW DFT, with a dipole correction and Gaussian smearing of 0.2 eV, extrapolated to none. r²SCAN+rVV10 relaxed the slabs at a cutoff of 570 eV with a shifted 2×2 mesh, and their energies are single points with a shifted 4×4 mesh. rev-vdW-DF2 and vdW-DF2 each relaxed the lowest structure and its references again, with no search of its own (so a looser form may be lower in it) and with the slab scaled to its own lattice, at 510 eV (570 for vdW-DF2). The free adsorbate is in a box, at Γ with 0.01 eV of smearing, relaxed from a conformer that the learned potential OrbMol chose. The DFT code's cutoffs are the middle of a smooth edge, and its single points have its search for lower electronic states. The slab's runs have no spin.", "slab": "The slab was cut from the bulk crystal, with 4 atomic layers. The lowest 2 are held at the bulk's places. Its cell has 64 Cu, and one adsorbate on one side, which is 1.14 per nm².", "search": "The learned potential PET-MAD with D3 and another learned potential proposed poses from 240 starts and 48 further moves. DFT took a few steps in 15 trials, and went on to relax 11. The search was for the whole molecule, and didn't look for its reactions, whose products may lie much lower. Starts were put in contact, so a barrier may lie between the gas and a structure here.", "known_errors": "Against 21 measured energies of atoms, CH₃, CO and NO on late transition metals, most at a higher coverage than ours, r²SCAN+rVV10 failed our check. It missed them by 0.55 eV on average (23% of their mean), always binding too strongly, and changes between like cases by 0.14 eV (38%). The other methods' errors in the energies were 20% in rev-vdW-DF2, 8% in vdW-DF2 and 8% in RPBE. For CO and NO alone r²SCAN+rVV10's error was 51%, and it put CO on another site on 4 of 5 metals where it is measured on top. None of those adsorbates had Zn. Against the RPA on its own structures, on Cu, Ru, Mo and TiN, r²SCAN+rVV10 bound molecules more strongly by 0.42 eV on average (44%, in 38 cases), and atoms and radicals by 0.45 eV (12%, in 17). rev-vdW-DF2 did so by 21% and 13%. In 70 random cases, two searches that were at least as thorough as this one differed by over 0.05 eV in five (by up to 1.2 eV, or about 50%), and in a sixth only one of them found a minimum with the molecule whole. So a lower structure is missed in a few per cent or more. In 25 cases, 1.3 to 2 times the area moved the energy by 0.02 eV on average (1%), and 0.19 at most. On ten metallic faces two more held layers moved CO's and O's energies by 0.06 eV on average (2%), and by 0.13 at most.", "outcome": "No start stayed whole when DFT relaxed it, even one that began with no bond to the surface, so there is no value for the whole adsorbate. The rest is for the lowest product of those starts or of the same at other sites, which needn't be the lowest that there is.", "energy_of_that_product_eV": {"r²SCAN+rVV10": -1.37, "rev-vdW-DF2": -0.93, "vdW-DF2": -0.34}, "agreement": "The 3 functionals agree on the sign. They span 1.03 eV, or 75% of r²SCAN+rVV10's value.", "in_r²SCAN+rVV10": {"geometry": {"about": "A bond here is a distance within 0.4 Å of the sum of two covalent radii, or 0.3 Å with H.", "binding": "It is split into CH3Zn (bonded to the surface's Cu) and CH3 (bonded to the surface's Cu). Within the adsorbate 1 Zn–C bond opened.", "bonds_to_the_surface": {"adsorbate Zn (which had bonds to 2 C) to surface Cu": {"ang": [2.46, 2.48, 2.49], "bond_index_ICOBI": [0.15, 0.14, 0.14]}, "adsorbate C (which had bonds to 3 H and 1 Zn) to surface Cu": {"ang": [2.19, 2.21, 2.21], "bond_index_ICOBI": [0.19, 0.19, 0.19]}}, "height_of_its_lowest_C_over_the_outermost_Cu_ang": 1.72, "its_most_changed_bonds_free_and_adsorbed_ang": {"Zn–C": [[1.914, 1.941]]}, "largest_move_in_the_slab_but_for_H_ang": {"Cu": 0.08}, "shortest_distance_to_its_periodic_images_ang": 5.35}, "rVV10's_term_within_the_whole_eV": -0.38, "bader_charges_e": {"net_on_the_adsorbate's_atoms": -0.18, "at_its_closest_bonds_before_and_after": {"adsorbate Zn (which had bonds to 2 C)": [0.8, 0.53], "adsorbate C (which had bonds to 3 H and 1 Zn)": [-0.37, -0.42], "surface Cu": [-0.03, -0.09]}}, "dipole_of_the_free_adsorbate_debye": 0.0, "work_function_clean_and_covered_eV": [4.93, 4.63], "d_band_centre_of_the_clean_site_from_the_fermi_level_eV": {"Cu": -2.6}, "structure": {"about": "In Å, from the slab's nearest atom, with z along the outward normal.", "cell_ang": [[10.07, 0.0, 0.0], [-5.035, 8.721, 0.0], [0.0, 0.0, 27.0]], "adsorbate": ["Zn -1.24 -5.12 1.93", "C -1.24 -0.71 1.66", "H -1.24 -1.72 2.10", "H -2.12 -0.20 2.08", "H -0.37 -0.19 2.09", "C -1.24 -4.98 3.86", "H -0.55 -4.20 4.18", "H -2.24 -4.73 4.22", "H -0.93 -5.93 4.30"], "nearest_atoms_of_the_slab": ["Cu 0.00 0.00 0.00", "Cu -2.51 0.00 0.00", "Cu -1.25 -2.17 0.01", "Cu -1.25 -6.54 -0.07", "Cu 0.01 -4.36 -0.07", "Cu -2.51 -4.36 -0.07", "Cu -1.25 2.22 -0.09", "Cu 1.30 -2.19 -0.10", "Cu -3.80 -2.19 -0.10", "Cu 1.25 -6.53 -0.05", "Cu -3.76 -6.53 -0.06", "Cu 2.53 0.00 -0.07", "Cu -5.04 0.00 -0.07"]}}, "as_the_other_functionals_relaxed_it": {"rev-vdW-DF2": {"lattice_longer_by_percent": 1.3, "bond_from_its_Zn_to_Cu_ang": 2.49}, "vdW-DF2": {"lattice_longer_by_percent": 5.4, "bond_from_its_C_to_Cu_ang": 2.04}}, "orbital_levels_from_the_vacuum_eV": {"about": "An empty level within 1.2 eV of the vacuum is left out.", "r²SCAN+rVV10": {"free_adsorbate": {"highest_filled": -6.28}}}, "runs_below": "They are those on the slab with its adsorbate, and any that ran out of memory. The references' had like inputs, and are left out with their warnings. The first steps were stopped after six on purpose, which the DFT code can call a failure.", "run_times": ["relaxations with a learned potential, and not DFT (73 atoms): 14 s on one shared H100.", "search for poses with the learned potential PET-MAD-S 1.6.0 and D3 (73 atoms): 949 s on 16 vCPUs (AMD EPYC).", "r²SCAN+rVV10 first steps from several poses in the DFT code, 4 runs (73 atoms): 475 to 971 s each on 8 vCPUs (AMD EPYC).", "r²SCAN+rVV10 relaxation, 11 runs (73 atoms): 458 to 1,348 s each on 8 vCPUs (AMD EPYC, Intel Xeon).", "r²SCAN+rVV10 single point, 2 runs (73 atoms): 332 to 638 s each on 16 vCPUs (AMD EPYC).", "rev-vdW-DF2 relaxation (73 atoms): 224 s on 8 vCPUs (AMD EPYC).", "rev-vdW-DF2 single point (73 atoms): 151 s on 16 vCPUs (Intel Xeon).", "vdW-DF2 relaxation (73 atoms): 632 s on 8 vCPUs (Intel Xeon).", "vdW-DF2 single point (73 atoms): 126 s on 16 vCPUs (AMD EPYC)."]}